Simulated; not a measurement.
{"formula": "YMn6GaGe5", "space_group": "P-6m2", "property": "relaxed structure and formation energy", "method": {"name": "r²SCAN", "program": "dft", "known_error": "On magnetic metals in our tests, it missed measured formation enthalpies by 0.08 eV per atom and volumes by 2% on average. Its competing phases and elements may have used any of our builds. Put on one zero, their energies agreed within 0.13 meV per atom in nine of ten, but about one magnetic run in fifty ended in another state."}, "notes": ["A learned potential took the relaxation's first steps, and DFT finished it. No distortion of lower symmetry was looked for, except any that an order of spins or orbitals brings, so the crystal may be unstable against one.", "The hull is built from a list of measured and predicted phases of these elements, in the same method. Most of those were relaxed by a learned potential and then loosely by DFT, which in a few left the potential's cell as it was.", "In our tests the cohesive energies of 22 transition metals missed by 0.4 eV per atom on average, and a compound carries its elements' errors in proportion.", "The states at the Fermi level are averaged over about 0.1 eV.", "A label such as Ge1 counts that element's sites, in the structure's order.", "Our list of phases has no other structure of this formula, so none was compared.", "r²SCAN can give a metal moments that are too large, or that the real one lacks, and can choose the wrong order.", "r²SCAN's large moments on Mn made several metals' volumes over 5% too large in our tests."], "caution": "Some of these results are doubtful; see the notes after them.", "structure": {"cell": {"a": 5.284, "c": 8.233}, "sites": [["Y", "1a", 0, 0, 0], ["Mn", "6n", 0.5006, 0.4994, 0.2502], ["Ga", "1d", "1/3", "2/3", 0.5], ["Ge", "1c", "1/3", "2/3", 0], ["Ge", "1e", "2/3", "1/3", 0], ["Ge", "1f", "2/3", "1/3", 0.5], ["Ge", "2g", 0, 0, 0.3476]], "relaxed_in": "r²SCAN", "before_relaxation": {"source": "a calculated one, made by putting other elements into a structure from the Materials Project or the Crystallography Open Database and relaxing it with the learned potential PET-OMat", "space_group": "P-6m2", "cell": {"a": 5.156, "c": 8.203}, "sites": [["Y", "1a", 0, 0, 0], ["Mn", "6n", 0.5008, 0.4992, 0.2483], ["Ga", "1d", "1/3", "2/3", 0.5], ["Ge", "1c", "1/3", "2/3", 0], ["Ge", "1e", "2/3", "1/3", 0], ["Ge", "1f", "2/3", "1/3", 0.5], ["Ge", "2g", 0, 0, 0.3441]]}}, "values": {"formation_energy_eV_per_atom": -0.292, "energy_above_hull_meV_per_atom": 42, "cohesive_energy_eV_per_atom": 3.81, "band_gap_eV": 0.0, "states_at_fermi_level_per_eV_per_atom": 0.55, "unenhanced_sommerfeld_coefficient_mJ_per_K2_per_mol_of_atoms": 1.29, "density_g_per_cm3": 7.1, "volume_Å3_per_atom": 15.32, "magnetic_order": "antiferromagnetic", "kind_of_order_is_decided_in_this_method": true, "net_moment_μB_per_formula_unit": 0.0, "dimensions_of_bonding": 3, "is_polar": false, "nearest_neighbours_Å": {"Ge–Ge": 2.51, "Mn–Ga": 2.56, "Mn–Ge": 2.56, "Y–Ge": 2.86}, "neighbours": {"Y": "8 Ge (2 at 2.86 and 6 at 3.05 Å) and 12 Mn at 3.35 Å", "Mn": "5 Ge (2 at 2.56, 1 at 2.57 and 2 at 2.76 Å), 1 Ga at 2.56 Å, 4 Mn (2 at 2.63 and 2 at 2.65 Å) and 2 Y at 3.35 Å", "Ga": "6 Mn at 2.56 Å and 9 Ge (3 at 3.05 and 6 at 3.30 Å)", "Ge1 and Ge2": "6 Mn at 2.56 to 2.57 Å, 3 Ge at 3.05 Å and 3 Y at 3.05 Å", "Ge3": "6 Mn at 2.56 Å and 3 Ga at 3.05 Å", "Ge4": "1 Ge at 2.51 Å, 6 Mn at 2.76 Å, 1 Y at 2.86 Å and 3 Ga at 3.30 Å"}, "lowest_mixture_of_other_formulas": [{"formula": "YMn2Ge2", "space_group": "I4/mmm", "share_of_atoms": 0.385, "formation_energy_eV_per_atom": -0.588, "structure_is_from": "the Materials Project"}, {"formula": "Mn5Ge3", "space_group": "P6_3/mcm", "share_of_atoms": 0.369, "formation_energy_eV_per_atom": -0.193, "structure_is_from": "the Materials Project"}, {"formula": "MnGa", "space_group": "P4/mmm", "share_of_atoms": 0.154, "formation_energy_eV_per_atom": -0.236, "structure_is_from": "the Materials Project"}, {"formula": "Ge", "share_of_atoms": 0.092}], "energy_above_that_mixture_meV_per_atom": 42}, "notes_on_the_results": {"notes": ["The formation energy is relative to hcp Y (ferromagnetic in r²SCAN, unlike the real metal; the moments lower that metal by about 40 meV per Y atom), antiferromagnetic δ-Mn (lower in r²SCAN than its usual form), α-Ga and diamond Ge.", "The relaxed crystal is itself among the listed phases, one built by analogy with a form of DyMn₆GaGe₅.", "In its magnetic order, a distortion strains the crystal by up to 0.3% and shifts atoms by up to 0.09 Å, which is averaged out in the structure that is given."]}, "run_times": {"relaxation_and_ground_state": ["r²SCAN single point, 16 runs (13 atoms): from 11 s (245 k-points, light settings) to 65 s (288 k-points, spin-polarised, light settings) on 4 vCPUs (AMD EPYC), summing to 10 min.", "r²SCAN single point, 30 runs (spin-polarised): from 13 s (26 atoms, 147 k-points, light settings) to 96 s (26 atoms, 300 k-points) on 16 vCPUs, summing to 16 min.", "r²SCAN relaxation, 7 runs (spin-polarised): from 20 s (13 atoms, 245 k-points, 6 steps) to 96 s (26 atoms, 120 k-points, 7 steps) on 16 vCPUs (AMD EPYC), summing to 7.1 min.", "r²SCAN single point with band energies (26 atoms, 300 k-points, bands at 116 k-points, spin-polarised): 3.0 min on 16 vCPUs (AMD EPYC).", "Together these used 7.7 vCPU-hours."]}}